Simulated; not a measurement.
{"formula": "IrNb3Te6", "space_group": "P6_322", "property": "Mössbauer parameters", "of": {"nucleus": "193Ir"}, "method": {"name": "r²SCAN", "program": "dft", "known_error": "These runs use's own PAW data, which differ from the ground state's."}, "notes": ["Spin–orbit coupling is left out, which can move the gradients at and beside Ir and Te. In our tests it moved some heavy elements' by next to nothing, and Bi's in Bi₂Se₃ by over half."], "values": {"sites": {"Ir": {"isomer_shift_mm_per_s": -1.56, "quadrupole_splitting_mm_per_s": -0.96, "Vzz_1e21_V_per_m2": -6.22, "asymmetry": 0, "Vzz_axis": "along c"}}}, "structure": {"cell": {"a": 6.51, "c": 13.221}, "sites": [["Ir", "2c", "1/3", "2/3", 0.25], ["Nb", "2a", 0, 0, 0], ["Nb", "4f", "1/3", "2/3", 0.0031], ["Te", "12i", 0.009, 0.3347, 0.8653]], "relaxed_in": "r²SCAN", "starting_structure": "a guess, made by putting other elements into a known structure and scaling its cell"}, "ground_state": {"method": "r²SCAN", "program": "dft", "energy_above_hull_meV_per_atom": 137, "magnetic_order": "none"}, "notes_on_the_results": {"notes": ["The parameters are for atoms at rest. Velocities are for the γ ray of 73 keV. The splitting has the sign of eQVzz, for the ground level's tabulated quadrupole moment Q of +751 mb (Stone, IAEA, INDC(NDS)-0833, 2021).", "By Löwdin's projections in the DFT code, Ir's d orbitals hold 8.19 electrons, and dxy + dx²−y² − (dxz + dyz)/2 − dz² is +0.01, with z along the axis of Vzz. These counts move charge from anions to cations, so they compare only between sites with like neighbours, and to about 0.03 electron. A positive imbalance makes Vzz more positive, but uneven p orbitals, which aren't counted, often outweigh it.", "The isomer shift is against Ir metal, from the density at the nucleus by a straight line that is fitted to the measured shifts of 7 sites. So few sites make the known error itself unsure, and five of them are complex ions, which we calculated in salts of our own choice."]}, "run_times": {"this_property": ["r²SCAN single point with electric field gradients (20 atoms, 500 k-points): 5.8 min on 4 vCPUs (Intel Xeon).", "r²SCAN single point with electric field gradients on a coarser k-mesh as a check (20 atoms, 256 k-points): 1.8 min on 4 vCPUs (Intel Xeon).", "r²SCAN single point (20 atoms, 256 k-points): 35 s on 16 vCPUs (Intel Xeon).", "Together these used 40 vCPU-minutes."]}}